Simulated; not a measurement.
{"formula": "Y2Ge2O7", "space_group": "Fd-3m", "property": "orbital make-up of the electronic states", "method": {"name": "r²SCAN, with Löwdin's projections of the states", "program": "our DFT code", "known_error": "In our tests on 61 crystals, our DFT code and VASP agreed within 0.05 eV on a centre and 1 point on a share nine times in ten, but another choice of orbitals often changes a share by 10 to 60% of itself, and typically moves a centre by 0.1 eV, or by 0.3 for an early metal's d and 0.7 for a metal's p."}, "notes": ["Our DFT code projects the states on free atoms' orbitals, made orthogonal by Löwdin's method, and our own script averages over energy, so counts and shares are approximate.", "A shell's centre is the mean energy of the middle 80% of its filled states, over all its element's atoms, and its marks are the means around their 10% and 90% points. Its count includes its share of the bonds, so a formally empty shell has one too.", "What a shell has below the lowest energy that is counted, as in the 2s bands of N, O and F, is left out, so its count can be short.", "Energies are from the valence-band top, and states are counted down to −12 eV, or −17 for Ge 4s. A shell may have gaps between its marks, so its centre is a mean and needn't be a level. Weight in a distant band can pull a mark far out, and the centre too.", "The shares of the highest filled and the lowest empty state are means over any states that are degenerate with them. Those within 0.3 eV can differ, since a flatter band nearby can outweigh that state.", "The rest of the states lies in shells that aren't named, such as most elements' outer s, or in no orbital, as between the atoms. At the lowest empty state it is so large that the named shells are a poor description. Most metals' empty p shells aren't projected on, so their neighbours' counts and shares take in part of that weight.", "The d shell of Y is wide enough to take in part of the neighbours' states, so its weight in the filled states can be too high.", "The remaining notes are on the crystal's structure and ground state.", "The gap in r²SCAN is typically 20 to 30% too narrow, by our tests."], "structure": {"origin_choice": 2, "cell": {"a": 9.915}, "sites": [["Y", "16c", 0, 0, 0], ["Ge", "16d", 0.5, 0.5, 0.5], ["O", "8a", 0.125, 0.125, 0.125], ["O", "48f", 0.4236, 0.125, 0.125]], "relaxed_in": "r²SCAN", "starting_structure": "a calculated one from the Materials Project"}, "values": {"filled_shells": {"Y 4d": {"electrons_per_atom": 1.1, "centre_eV": -2.66, "lower_mark_eV": -4.4, "upper_mark_eV": -0.9}, "Ge 4s": {"electrons_per_atom": 0.6, "centre_eV": -7.18, "lower_mark_eV": -8.4, "upper_mark_eV": -4.0}, "Ge 4p": {"electrons_per_atom": 1.0, "centre_eV": -4.2, "lower_mark_eV": -6.3, "upper_mark_eV": -1.9}, "O 2p": {"electrons_per_atom": 5.0, "centre_eV": -2.23, "lower_mark_eV": -5.3, "upper_mark_eV": -0.6}}, "shares_within_0.3_eV_of_the_valence_band_top_percent": {"O 2p": 96, "Y 4d": 2, "the rest": 1}, "shares_within_0.3_eV_of_the_conduction_band_bottom_percent": {"Ge 4s": 43, "O 2p": 18, "Y 4d": 1, "the rest": 37}, "shares_of_the_highest_filled_state_percent": {"O 2p": 98, "Y 4d": 1, "the rest": 1}, "shares_of_the_lowest_empty_state_percent": {"Ge 4s": 43, "O 2p": 15, "Y 4d": 1, "the rest": 40}}, "ground_state": {"method": "r²SCAN", "program": "our DFT code", "energy_above_hull_meV_per_atom": 0, "magnetic_order": "none"}, "run_times": {"this_property": ["Our DFT code, r²SCAN single point with density of states (22 atoms, 5×5×5 k-mesh, 10×10×10 k-mesh for the density of states): 13 s on 16 vCPUs (AMD EPYC)."]}}